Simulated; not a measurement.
{"formula": "C10H6N2O4", "space_group": "P-1", "property": "Bader charges", "method": {"name": "r²SCAN+rVV10, with Bader's analysis of the density", "program": "our DFT code", "known_error": "In our tests on over 100 crystals, our DFT code's and VASP's mean charges of an element differed by 0.01 e in the median, and by about 0.3 e at most, in perchlorates, where our DFT code's match a calculation with all the electrons."}, "notes": ["Sites are numbered by element in the order of the structure's list, and are given only where an element's atoms differ by 0.05 e or more.", "A Bader charge is not an oxidation state: in a salt it's usually smaller, and in an alloy it also counts how the atoms share the space.", "Our own script averages the atoms' charges, and gives any maximum of the density on a bond between two like atoms of a non-metal or metalloid to those atoms.", "The remaining notes are on the crystal's structure and ground state.", "In a crystal of molecules, the gap in r²SCAN+rVV10 was typically 35 to 45% narrower than by G₀W₀ in our tests."], "caution": "The crystal's structure or ground state is in some doubt; see the notes after the results.", "values": {"mean_charges_e": {"C": 0.05, "H": 0.12, "O": -0.49, "N": 0.37}, "charges_of_unlike_sites_e": {"C1": -0.03, "C2": -0.01, "C3": -0.01, "C4": -0.04, "C5": 0.0, "C6": 0.01, "C7": 0.25, "C8": 0.02, "C9": 0.06, "C10": 0.26, "H1": 0.08, "H2": 0.11, "H3": 0.11, "H4": 0.1, "H5": 0.14, "H6": 0.18}, "mean_basin_volumes_Å3": {"C": 10.0, "H": 5.9, "O": 15.9, "N": 7.1}}, "structure": {"cell": {"a": 7.494, "b": 7.036, "c": 9.085, "alpha": 111.64, "beta": 104.01, "gamma": 91.12}, "sites": [["C", "2i", 0.0243, 0.192, 0.2433], ["C", "2i", 0.0602, 0.3358, 0.177], ["C", "2i", 0.0997, 0.2274, 0.4065], ["C", "2i", 0.1722, 0.5161, 0.2766], ["C", "2i", 0.2165, 0.4107, 0.5133], ["C", "2i", 0.2526, 0.5579, 0.4452], ["C", "2i", 0.3006, 0.468, 0.6851], ["C", "2i", 0.3696, 0.7424, 0.5438], ["C", "2i", 0.417, 0.6471, 0.7798], ["C", "2i", 0.4511, 0.7816, 0.7063], ["H", "2i", 0.0009, 0.6967, 0.952], ["H", "2i", 0.0692, 0.1127, 0.4519], ["H", "2i", 0.0653, 0.95, 0.8345], ["H", "2i", 0.2041, 0.6288, 0.2285], ["H", "2i", 0.3965, 0.8512, 0.4907], ["H", "2i", 0.4818, 0.6819, 0.908], ["O", "2i", 0.2071, 0.159, 0.6979], ["O", "2i", 0.293, 0.4278, 0.9242], ["O", "2i", 0.3349, 0.0112, 0.0551], ["O", "2i", 0.4021, 0.9061, 0.2556], ["N", "2i", 0.2648, 0.3424, 0.7747], ["N", "2i", 0.4203, 0.0322, 0.1943]], "relaxed_in": "r²SCAN+rVV10", "starting_structure": "a measured one from the Crystallography Open Database"}, "ground_state": {"method": "r²SCAN+rVV10", "program": "our DFT code", "energy_above_hull_meV_per_atom": 511, "magnetic_order": "none"}, "notes_on_the_results": {"notes": ["The remaining notes are on the crystal's structure and ground state.", "The crystal's relaxation moved far from the starting structure.", "Its volume ends 10% smaller and its cell's b ends 9% shorter than in the measured structure from which it began. The calculation leaves out thermal and zero-point expansion."]}, "run_times": {"this_property": ["Our DFT code, r²SCAN+rVV10 single point with Bader charges (44 atoms, 96 k-points): 16 s on 16 vCPUs (AMD EPYC)."]}}